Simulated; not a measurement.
{"formula": "Co5Ni6Rh", "space_group": "Cmmm", "property": "relaxed structure and formation energy", "method": {"name": "r²SCAN", "program": "dft", "known_error": "On magnetic metals in our tests, it missed measured formation enthalpies by 0.08 eV per atom and volumes by 2% on average. Its competing phases and elements may have used any of our builds. Put on one zero, their energies agreed within 0.13 meV per atom in nine of ten, but about one magnetic run in fifty ended in another state."}, "notes": ["A learned potential took the relaxation's first steps, and DFT finished it. No distortion of lower symmetry was looked for, except any that an order of spins or orbitals brings, so the crystal may be unstable against one.", "The hull is built from a list of measured and predicted phases of these elements, in the same method. Most of those were relaxed by a learned potential and then loosely by DFT, which in a few left the potential's cell as it was.", "In our tests the cohesive energies of 22 transition metals missed by 0.4 eV per atom on average, and a compound carries its elements' errors in proportion.", "The states at the Fermi level are averaged over about 0.1 eV.", "A label such as Co1 counts that element's sites, in the structure's order.", "The formation energy is relative to ferromagnetic fcc Co (lower in r²SCAN than its usual form), ferromagnetic fcc Ni and fcc Rh.", "Our list of phases has no other structure of this formula, so none was compared.", "r²SCAN puts the magnetic metals Cr, Fe and Co too low in energy beside many of their compounds, so one that has been made can seem unstable, most of all where that element is among its competing phases. In our tests, the formation energies of CoSb, Co₂P, Zr₂Co, HfCo₂, FeGe, FeSi and Cr₃Si lay about 0.1 to 0.2 eV per atom above measured ones, but those of Pt's alloys with Cr or Fe (CrPt₃, FePt, FePt₃ and Fe₃Pt) lay about as far below.", "The calculation leaves out spin–orbit coupling, which is strong on Rh, and can change or remove the moments, and with them the order and any gap.", "r²SCAN can give a metal moments that are too large, or that the real one lacks, and can choose the wrong order."], "values": {"formation_energy_eV_per_atom": -0.009, "energy_above_hull_meV_per_atom": 12, "cohesive_energy_eV_per_atom": 4.76, "band_gap_eV": 0.0, "states_at_fermi_level_per_eV_per_atom": 0.68, "unenhanced_sommerfeld_coefficient_mJ_per_K2_per_mol_of_atoms": 1.61, "density_g_per_cm3": 9.46, "volume_Å3_per_atom": 10.97, "magnetic_order": "ferromagnetic", "kind_of_order_is_decided_in_this_method": true, "net_moment_μB_per_formula_unit": 14.82, "dimensions_of_bonding": 3, "is_polar": false, "nearest_neighbours_Å": {"Co–Co": 2.38, "Ni–Ni": 2.44, "Co–Rh": 2.5}, "neighbours": {"Co1": "4 Co at 2.46 Å and 8 Ni (4 at 2.48 and 4 at 2.50 Å) [cuboctahedron]", "Co2": "4 Co (2 at 2.46 and 2 at 2.47 Å) and 8 Ni (2 at 2.47, 2 at 2.48 and 4 at 2.49 Å) [cuboctahedron]", "Co3": "2 Co at 2.38 Å, 8 Ni (2 at 2.49, 4 at 2.54 and 2 at 2.58 Å) and 2 Rh at 2.50 Å [cuboctahedron]", "Ni1": "4 Ni at 2.47 Å, 6 Co (2 at 2.47, 2 at 2.48 and 2 at 2.58 Å) and 2 Rh at 2.55 Å [cuboctahedron]", "Ni2": "4 Ni (2 at 2.44 and 2 at 2.47 Å), 7 Co at 2.48 to 2.54 Å and 1 Rh at 2.54 Å [cuboctahedron]", "Rh": "4 Co at 2.50 Å and 8 Ni (4 at 2.54 and 4 at 2.55 Å) [cuboctahedron]"}, "shortest_distances_of_other_pairs_Å": {"Rh–Rh": 3.48}, "lowest_mixture_of_other_formulas": [{"formula": "CoNi", "space_group": "Pmma", "share_of_atoms": 0.587, "formation_energy_eV_per_atom": -0.024, "structure_is_from": "our own calculations"}, {"formula": "CoNi8", "space_group": "I4/mmm", "share_of_atoms": 0.232, "formation_energy_eV_per_atom": -0.007, "structure_is_from": "Alexandria"}, {"formula": "Co7Rh6", "space_group": "R-3m", "share_of_atoms": 0.181, "formation_energy_eV_per_atom": -0.029, "structure_is_from": "our own calculations"}], "energy_above_that_mixture_meV_per_atom": 12}, "structure": {"cell": {"a": 3.48, "b": 10.431, "c": 7.25}, "sites": [["Co", "2a", 0, 0, 0], ["Co", "4i", 0, 0.3339, 0], ["Co", "4j", 0, 0.3281, 0.5], ["Ni", "4l", 0, 0.5, 0.2438], ["Ni", "8n", 0, 0.168, 0.2457], ["Rh", "2d", 0, 0, 0.5]], "relaxed_in": "r²SCAN", "before_relaxation": {"source": "a calculated one from the Alexandria database", "space_group": "Cmmm", "cell": {"a": 3.518, "b": 10.562, "c": 7.265}, "sites": [["Co", "2a", 0, 0, 0], ["Co", "4i", 0, 0.3339, 0], ["Co", "4j", 0, 0.327, 0.5], ["Ni", "4l", 0, 0.5, 0.2428], ["Ni", "8n", 0, 0.1683, 0.2449], ["Rh", "2d", 0, 0, 0.5]]}}, "run_times": {"relaxation_and_ground_state": ["The learned potential PET-OMat, first guess at the structure, which DFT may not use (12 atoms): 9 s on 4 vCPUs (AMD EPYC).", "r²SCAN single point, 32 runs (12 atoms): from 19 s (240 k-points, light settings) to 5.6 min (240 k-points, spin-polarised, light settings) on 4 vCPUs (Intel Xeon), summing to 31 min.", "r²SCAN single point, 25 runs (spin-polarised): from 9 s to 48 s (both of those: 24 atoms, 120 k-points, light settings) on 16 vCPUs, summing to 10 min.", "r²SCAN relaxation, 8 runs (spin-polarised): from 12 s (12 atoms, 288 k-points, 2 steps) to 1.7 min (24 atoms, 330 k-points, 5 steps) on 16 vCPUs, summing to 5.8 min.", "r²SCAN single point with band energies (12 atoms, 750 k-points, bands at 301 k-points, spin-polarised): 42 s on 16 vCPUs (Intel Xeon).", "Together these used 6.5 vCPU-hours."]}}